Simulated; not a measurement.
{"formula": "ScNi2Sn", "space_group": "P6_3/mmc", "property": "orbital make-up of the electronic states", "method": {"name": "r²SCAN, with Löwdin's projections of the states", "program": "our DFT code", "known_error": "In our tests on 61 crystals, our DFT code and VASP agreed within 0.05 eV on a centre and 1 point on a share nine times in ten, but another choice of orbitals often changes a share by 10 to 60% of itself, and typically moves a centre by 0.1 eV, or by 0.3 for an early metal's d and 0.7 for a metal's p."}, "notes": ["Our DFT code projects the states on free atoms' orbitals, made orthogonal by Löwdin's method, and our own script averages over energy, so counts and shares are approximate.", "A shell's centre is the mean energy of the middle 80% of its filled states, over all its element's atoms, and its marks are the means around their 10% and 90% points. Its count includes its share of the bonds, so a formally empty shell has one too.", "Energies are from the Fermi level, and states are counted down to −12 eV, or −17 for Sc 3d, Sn 5s and Sn 5p. A shell may have gaps between its marks, so its centre is a mean and needn't be a level. Weight in a distant band can pull a mark far out, and the centre too.", "Densities of states are of both spins, and are converged to about 5%, except beside narrow peaks and in dips. Those at the Fermi level are averaged over about 0.1 eV, so beside a steep edge they take in its tail.", "The rest of the states lies in shells that aren't named, such as most elements' outer s, or in no orbital, as between the atoms. Most metals' empty p shells aren't projected on, so their neighbours' counts and shares take in part of that weight.", "The d shell of Sc is wide enough to take in part of the neighbours' states, so its weight in the filled states and at the Fermi level can be too high.", "These states are calculated without spin–orbit coupling, which would split Sn 5p."], "caution": "The crystal's structure or ground state is in some doubt; see the notes after the results.", "values": {"filled_shells": {"Sc 3d": {"electrons_per_atom": 1.9, "centre_eV": -2.01, "lower_mark_eV": -5.3, "upper_mark_eV": -0.3}, "Ni 3d": {"electrons_per_atom": 8.9, "centre_eV": -1.78, "lower_mark_eV": -3.0, "upper_mark_eV": -0.8}, "Sn 5s": {"electrons_per_atom": 1.4, "centre_eV": -8.22, "lower_mark_eV": -9.5, "upper_mark_eV": -3.7}, "Sn 5p": {"electrons_per_atom": 3.2, "centre_eV": -3.36, "lower_mark_eV": -5.4, "upper_mark_eV": -0.6}}, "states_at_the_fermi_level_per_eV_per_atom": 0.57, "mean_states_per_eV_per_atom_in_ranges_from_the_fermi_level": {"−1.5 to 0 eV": 1.36, "−0.3 to 0 eV": 0.74, "0 to 0.3 eV": 0.4, "0 to 1.5 eV": 0.44}, "shares_at_the_fermi_level_percent": {"Ni 3d": 36, "Sc 3d": 27, "Sn 5p": 20, "Sn 5s": 1, "the rest": 16}, "states_at_the_fermi_level_per_eV_per_atom_of_its_element": {"Sc 3d": 0.61, "Ni 3d": 0.41, "Sn 5s": 0.02, "Sn 5p": 0.46}}, "structure": {"cell": {"a": 4.235, "c": 8.125}, "sites": [["Sc", "2c", "1/3", "2/3", 0.25], ["Ni", "4f", "1/3", "2/3", 0.5889], ["Sn", "2a", 0, 0, 0]], "relaxed_in": "r²SCAN", "starting_structure": "a calculated one from the Open Quantum Materials Database"}, "ground_state": {"method": "r²SCAN", "program": "our DFT code", "energy_above_hull_meV_per_atom": 16, "magnetic_order": "none"}, "notes_on_the_results": {"notes": ["Within 1.5 eV of the Fermi level the density of states, per eV and atom and averaged over about 0.1 eV, is highest (2.14) at the lower end of that range. Within 1.5 eV of the Fermi level it is lowest (0.20) at the upper end of that range.", "The remaining notes are on the crystal's structure and ground state.", "Another structure of this formula, a measured one (COD 1522180) in space group Fm-3m, lies 11 meV per atom below the crystal."]}, "run_times": {"this_property": ["Our DFT code, r²SCAN single point with density of states (8 atoms, 500 k-points, 2,592-point k-mesh for the density of states): 38 s on 4 vCPUs (AMD EPYC)."]}}